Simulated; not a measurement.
{"formula": "Ta12V", "space_group": "R-3m", "property": "Bader charges", "method": {"name": "r²SCAN, with Bader's analysis of the density", "program": "our DFT code", "known_error": "In our tests on over 100 crystals, our DFT code's and VASP's mean charges of an element differed by 0.01 e in the median, and by about 0.3 e at most, in perchlorates, where our DFT code's match a calculation with all the electrons."}, "notes": ["Sites are numbered by element in the order of the structure's list, and are given only where an element's atoms differ by 0.05 e or more.", "A Bader charge is not an oxidation state: in a salt it's usually smaller, and in an alloy it also counts how the atoms share the space.", "Our own script averages the atoms' charges, and gives any maximum of the density on a bond between two like atoms of a non-metal or metalloid to those atoms.", "Electrons between the atoms, as in an electride, count as an atom's unless the density has a maximum there.", "The values leave out spin–orbit coupling."], "values": {"mean_charges_e": {"Ta": -0.02, "V": 0.2}, "charges_of_unlike_sites_e": {"Ta1": 0.32, "Ta2": 0.54, "Ta3": 0.1, "Ta4": -0.35}, "mean_basin_volumes_Å3": {"Ta": 18.6, "V": 12.9}}, "structure": {"cell": {"a": 5.397, "c": 28.086}, "sites": [["Ta", "6c", 0, 0, 0.1672], ["Ta", "6c", 0, 0, 0.3519], ["Ta", "6c", 0, 0, 0.455], ["Ta", "18h", 0.1661, 0.8339, 0.7416], ["V", "3a", 0, 0, 0]], "relaxed_in": "r²SCAN", "starting_structure": "a calculated one from the Open Quantum Materials Database"}, "ground_state": {"method": "r²SCAN", "program": "our DFT code", "energy_above_hull_meV_per_atom": 101, "magnetic_order": "none"}, "run_times": {"this_property": ["Our DFT code, r²SCAN single point with Bader charges (13 atoms, 400 k-points): 2.2 min on 4 vCPUs (Intel Xeon)."]}}